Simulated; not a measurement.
{"formula": "CaAgF6", "space_group": "P-1", "property": "band gap", "method": {"name": "HSE06, without phonons or spin–orbit coupling", "program": "dft", "known_error": "We have no test on such magnets, and in our tests on 44 magnetic insulators of 3d metals HSE06 missed the measured gap by 0.7 eV on average."}, "notes": ["Whether the gap is direct is judged in the zone of the magnetic cell, which is twice as large as the crystal's primitive cell and folds its bands.", "The remaining notes are on the crystal's structure and ground state.", "r²SCAN can choose the wrong magnetic order, or give one to a crystal that really has none."], "values": {"band_gap_eV": 2.2, "gap_type": "indirect", "least_direct_gap_eV": 2.29, "sizes_of_the_largest_moments_within_atomic_spheres_μB": {"Ag": 0.37, "F": 0.22}}, "structure": {"cell": {"a": 4.275, "b": 5.257, "c": 5.612, "alpha": 73.69, "beta": 66.84, "gamma": 78.31}, "sites": [["Ag", "1a", 0, 0, 0], ["Ca", "1h", 0.5, 0.5, 0.5], ["F", "2i", 0.0388, 0.7074, 0.3412], ["F", "2i", 0.3391, 0.8194, 0.7379], ["F", "2i", 0.3134, 0.2411, 0.9462]], "relaxed_in": "r²SCAN", "starting_structure": "a calculated one from the Alexandria database"}, "ground_state": {"method": "r²SCAN", "program": "dft", "energy_above_hull_meV_per_atom": 37, "band_gap_eV": 0.9, "magnetic_order": "antiferromagnetic"}, "run_times": {"this_property": ["HSE06 single point with band energies (16 atoms, 36 k-points, bands at 12 k-points, spin-polarised): 48 s on 16 vCPUs (AMD EPYC)."]}}